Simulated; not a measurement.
{"formula": "MgGeO3", "space_group": "R-3", "property": "point defect", "of": {"defect": "Sb on Ge's site"}, "method": {"name": "r²SCAN supercell at one k-point, searched from several starting structures in PBEsol, corrected for its size, and set against HSE06's band edges", "program": "VASP 6.6.1, with our DFT code for the band edges and the permittivity, and pydefect 0.10.1 for the correction", "known_error": "Twenty donors' levels were 0.15 eV from measured ones on average, but the seven deeper than 0.1 eV were 0.4 off and the worst 1.4; formation energies were 0.5 eV off for Schottky and Frenkel pairs, nearly all in halides, and a like calculation of neutral oxygen vacancies was 0.8 eV off."}, "notes": ["Charges from +1 to −1 were calculated, in a supercell of 80 atoms whose images lie 9.9 Å apart. There, at one mean-value k-point, away from Γ, VASP relaxed eleven defect structures with PBEsol, and then, with r²SCAN, the best at each charge that the defect held. A relaxation stops, often at its first step in the second functional, once it is predicted to gain under 4 meV more in the first or 8 meV in the second, and that gain is counted. One that runs out of steps may have up to 50 meV left. The size correction (after Kumagai and Oba) uses a static permittivity of 10.2.", "The remaining notes are on the crystal's structure and ground state.", "The measured crystal that matches it was made under high pressure, and may be only metastable at normal pressure.", "A real form can lie above another if it is made at high pressure or temperature. DFT can also misrank two forms, as r²SCAN puts rutile above anatase, and hcp Co above bcc.", "The gap in r²SCAN is typically 20 to 30% too narrow, by our tests."], "caution": "Some of these results are doubtful; see the notes after them.", "values": {"host_band_gap_eV": 5.94, "stable_charges": null, "transition_levels": [{"charges": "+1/0", "above_valence_band_eV": null, "below_conduction_band_eV": null}, {"charges": "0/-1", "above_valence_band_eV": null, "below_conduction_band_eV": null}], "formation_energy_with_fermi_level_at_valence_band_top_eV": {"+1": -2.79, "0": null, "-1": 7.44}, "formation_energy_with_fermi_level_in_mid_gap_eV": 0.18, "growth_for_these_energies": {"favours_the_defect": "most", "chemical_potentials_from_elements_at_0_K_eV": {"Sb": -0.4, "Ge": -1.24}, "in_equilibrium_with": ["solid GeO₂ from the Materials Project", "solid Mg₂GeO₄ from the Materials Project", "solid MgSb₂O₄ from the Materials Project", "solid MgSb₂O₆ from the Materials Project"]}, "unpaired_electrons": {"+1": 0, "0": 1, "-1": 0}}, "structure": {"cell": {"a": 4.943, "c": 13.749}, "sites": [["Mg", "6c", 0, 0, 0.1415], ["Ge", "6c", 0, 0, 0.3463], ["O", "18f", 0.0175, 0.3759, 0.9227]], "relaxed_in": "r²SCAN", "starting_structure": "a measured one from the Crystallography Open Database"}, "ground_state": {"method": "r²SCAN", "program": "our DFT code", "energy_above_hull_meV_per_atom": 9, "magnetic_order": "none"}, "notes_on_the_results": {"notes": ["Aligned by the mean electrostatic potential, HSE06's valence-band top lies 0.83 eV below r²SCAN's, and its conduction-band bottom 0.27 eV above r²SCAN's, whose gap is 4.84 eV with the supercell's settings. Unless it is said below, a deep level stays put while those edges move, so its depth changes by that edge's shift.", "The charges' crossing (+1/−1) lies 5.11 eV above the valence-band top.", "At a charge of +1, it has 6 O at 1.95 to 2.01 Å, where Ge had 6 O at 1.86 to 1.95 Å. At a charge of −1, it has 6 O at 2.15 to 2.24 Å, where Ge had 6 O at 1.86 to 1.95 Å, and lies 0.3 Å off the site. At a charge of 0 the defect has the localised electron. 32% of its orbital is on one Sb, with 44% in all on three O nearby. The Sb's 6 bonds to O, of 1.95 to 2.01 Å, lengthen by 0.11 Å.", "The following capture's numbers are only for information, and aren't settled, since the energy of one of its two charges isn't. At a charge of 0 the defect can capture a hole from the valence-band top, which frees 4.45 eV. The atoms then move, by 2.3 amu^½ Å in mass-weighted distance, and give 1.67 eV to phonons, so the emission peaks at 2.78 eV. Of that relaxation, 0.41 eV is the correction for the cell's size, mostly for the ions' polarisation beyond it. The motion and its forces are only those within the cell. By the forces that set off that motion, the phonons' mean energy is 67 meV, and so the Huang–Rhys factor is 25. That makes the band 0.79 eV wide at half its height in the cold, and 0.85 eV at 300 K. The two states' parabolas cross 1.2 eV up, which is the classical barrier to capture without light. Any error in HSE06's gap passes into these energies.", "At a charge of 0 the electron is loosely trapped. In our tests such ones came out up to 1.1 eV deeper than in HSE06, so that charge's energy and levels aren't settled.", "These numbers aren't settled, and are only for information. The charges that came out stable are +1, 0 and −1. With the Fermi level at the valence-band top, the formation energy came out at 1.66 eV at a charge of 0. A localised carrier's energy is from an orbital of the distorted cell without it, and moves with its band edge from r²SCAN to HSE06. Counted from the valence-band top, the runs put the level (+1/0) at 4.45 eV and the level (0/−1) at 5.78 eV.", "O₂ is taken as no richer than at 1000 K and 1 bar, and all else is at 0 K. With the Fermi level less than 2.79 eV above the valence-band top its energy is below zero, so it would form until it had pushed the Fermi level back.", "Only the nearest neighbours are listed, so longer bonds may be left out. HSE06 often makes so wide a gap too narrow, by a few tenths of an eV or, in the widest, by over 2 eV, so levels may lie further from one edge or both than is given, and one just inside the true gap may be missed. The edges' error also passes into the formation energies of charged states, and of those with a shallow or localised carrier.", "The remaining notes are on the crystal's structure and ground state.", "The crystal lies 9 meV per atom above another structure of this formula, a measured one (COD 9000963) in space group C2/c."]}, "run_times": {"this_property": ["Our DFT code, r²SCAN single point (10 atoms, 100 k-points): 6 s on 4 vCPUs (AMD EPYC).", "Our DFT code, HSE06 single point with band energies (10 atoms, 4×4×4 k-mesh, bands at 2 k-points): 13 s on 16 vCPUs (AMD EPYC).", "Our DFT code, r²SCAN single point with band energies (10 atoms, 6×6×6 k-mesh, bands at 4 k-points): 7 s on 4 vCPUs (AMD EPYC).", "Our DFT code, r²SCAN DFPT Γ-point phonons, permittivity and Born charges with their ground state (10 atoms, 100 k-points, further k-points of its own for the field's response): 8 s on 16 vCPUs (AMD EPYC).", "pydefect, finite-size charge corrections, 15 runs: 2 to 3 s each on 4 vCPUs, summing to 40 s.", "Its runs, timed or not, include those on the perfect crystal, and any on an element, but not those behind its hull of competing phases."]}}